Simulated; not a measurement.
{"formula": "CuMgP2O7", "space_group": "P-1", "property": "relaxed structure and formation energy", "method": {"name": "r²SCAN", "program": "dft", "known_error": "On oxides and halides in our tests, it missed measured formation enthalpies by 0.07 eV per atom and volumes by 1% on average. Its competing phases and elements may have used any of our builds. Put on one zero, their energies agreed within 0.13 meV per atom in nine of ten, but about one magnetic run in fifty ended in another state."}, "notes": ["The hull is built from a list of measured and predicted phases of these elements, in the same method. Most of those were relaxed by a learned potential and then loosely by DFT, which in a few left the potential's cell as it was.", "In our tests the cohesive energies of 22 transition metals missed by 0.4 eV per atom on average, and a compound carries its elements' errors in proportion.", "A label such as P1 counts that element's sites, in the structure's order.", "The formation energy is relative to fcc Cu, hcp Mg, black P (measured enthalpies usually start from red P or else from white P, which lies higher) and O₂ molecules.", "The relaxed crystal is itself among the listed phases, one from the Materials Project.", "Its gap is called direct or indirect in the zone of the magnetic cell, which is twice as large as the crystal's primitive cell and folds its bands.", "r²SCAN can choose the wrong magnetic order, or give one to a crystal that really has none."], "caution": "Some of these results are doubtful; see the notes after them.", "values": {"formation_energy_eV_per_atom": -2.304, "energy_above_hull_meV_per_atom": 0, "cohesive_energy_eV_per_atom": 5.24, "band_gap_eV": 1.73, "gap_is_direct": false, "least_direct_gap_eV": 1.77, "density_g_per_cm3": 3.69, "volume_Å3_per_atom": 10.72, "magnetic_order": "antiferromagnetic", "kind_of_order_is_decided_in_this_method": true, "net_moment_μB_per_formula_unit": 0.0, "dimensions_of_bonding": 3, "is_polar": false, "nearest_neighbours_Å": {"P–O": 1.5, "Cu–O": 1.94, "Mg–O": 2.02}, "neighbours": {"Cu": "5 O (4 at 1.94 to 2.02 and 1 at 2.57 Å) [1 more O at 2.87 Å]", "Mg": "6 O at 2.02 to 2.20 Å [MgO₆ octahedron, angles 76 to 112°]", "P1 and P2": "4 O at 1.50 to 1.60 Å", "O1": "1 P at 1.51 Å and 2 Mg at 2.03 and 2.12 Å", "O2, O3 and O6": "1 P at 1.53 to 1.54 Å, 1 Cu at 1.94 to 2.02 Å and 1 Mg at 2.05 to 2.20 Å", "O4": "1 P at 1.50 Å and 1 Cu at 1.95 Å (P–O–Cu 151°)", "O5": "2 P at 1.59 and 1.60 Å (141° apart)", "O7": "1 P at 1.50 Å, 1 Mg at 2.02 Å and 1 Cu at 2.57 Å"}, "shortest_distances_of_other_pairs_Å": {"Cu–Mg": 3.09, "Mg–Mg": 3.27, "Cu–Cu": 3.91}, "lowest_mixture_of_other_formulas": [{"formula": "Cu2P2O7", "space_group": "C2/c", "share_of_atoms": 0.5, "formation_energy_eV_per_atom": -1.811, "structure_is_from": "the Materials Project"}, {"formula": "Mg2P2O7", "space_group": "P2_1/c", "share_of_atoms": 0.5, "formation_energy_eV_per_atom": -2.772, "structure_is_from": "the Materials Project"}], "energy_above_that_mixture_meV_per_atom": -12}, "structure": {"cell": {"a": 5.335, "b": 6.338, "c": 7.427, "alpha": 81.4, "beta": 88.22, "gamma": 71.82}, "sites": [["Cu", "2i", 0.2262, 0.3403, 0.3194], ["Mg", "2i", 0.1686, 0.8422, 0.8544], ["P", "2i", 0.2703, 0.3026, 0.8781], ["P", "2i", 0.3228, 0.8099, 0.4107], ["O", "2i", 0.1009, 0.1513, 0.9283], ["O", "2i", 0.1024, 0.5485, 0.8217], ["O", "2i", 0.1484, 0.0458, 0.3309], ["O", "2i", 0.2023, 0.6298, 0.3903], ["O", "2i", 0.4046, 0.2282, 0.6928], ["O", "2i", 0.4074, 0.8045, 0.608], ["O", "2i", 0.4751, 0.2805, 0.0197]], "relaxed_in": "r²SCAN", "before_relaxation": {"source": "a calculated one from the Materials Project", "space_group": "P-1", "cell": {"a": 5.442, "b": 6.397, "c": 7.503, "alpha": 81.92, "beta": 88.84, "gamma": 71.36}, "sites": [["Cu", "2i", 0.227, 0.3485, 0.3169], ["Mg", "2i", 0.1684, 0.8378, 0.8524], ["P", "2i", 0.2736, 0.2949, 0.8847], ["P", "2i", 0.3267, 0.8185, 0.4014], ["O", "2i", 0.1087, 0.1446, 0.9382], ["O", "2i", 0.1087, 0.54, 0.8205], ["O", "2i", 0.1447, 0.0568, 0.3346], ["O", "2i", 0.2097, 0.6442, 0.3645], ["O", "2i", 0.409, 0.2051, 0.7048], ["O", "2i", 0.4116, 0.7978, 0.6004], ["O", "2i", 0.4735, 0.2821, 0.0263]]}}, "notes_on_the_results": {"notes": ["DFT reaches this structure both by itself and after a learned potential has taken the relaxation's first steps. No distortion of lower symmetry was looked for, except any that an order of spins or orbitals brings, so the crystal may be unstable against one.", "Through its 5 O, Cu shares edges with 2 Mg, and corners with 5 P. Through its 6 O, Mg shares edges with 2 Cu and 1 Mg, and corners with 6 P. Through its 4 O, P1 shares corners with 2 Cu, 4 Mg and 1 P (P–O–P 141°). Through its 4 O, P2 shares corners with 3 Cu, 2 Mg and 1 P (P–O–P 141°).", "Learned potentials relaxed some other structures of this formula and put them higher, and DFT didn't calculate them, so one may still be lower. Of those with another symmetry than this one, the nearest is in space group P2_1/c, and is estimated to lie about 30 meV per atom higher.", "Without a U, the gap in r²SCAN of a compound with moments on an open d shell can be several times too narrow."]}, "run_times": {"relaxation_and_ground_state": ["The learned potential PET-MAD, first guess at the structure, which DFT may not use (22 atoms): 16 s on 4 vCPUs (Intel Xeon).", "r²SCAN single point, 24 runs (spin-polarised): from 7 s (22 atoms, 48 k-points, light settings) to 31 s (44 atoms, 84 k-points) on 16 vCPUs (AMD EPYC), summing to 5.2 min.", "r²SCAN single point (22 atoms, 48 k-points, light settings): 11 s on 4 vCPUs (AMD EPYC).", "r²SCAN relaxation, 2 runs (22 atoms, spin-polarised, 7 steps): 11 s (24 k-points) and 16 s (48 k-points) on 16 vCPUs (AMD EPYC).", "r²SCAN single point with band energies, 3 runs (44 atoms, 84 k-points, spin-polarised): from 36 s (bands at 15 k-points) to 90 s (bands at 92 k-points) on 16 vCPUs (AMD EPYC), summing to 3.1 min.", "Together these used 2.4 vCPU-hours."]}}